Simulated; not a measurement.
{"material": "SnSe₂ on antimonene", "family": "stacked monolayers of unlike semiconductors", "design": {"first": "antimonene", "second": "SnSe2"}, "what": "The band offsets of one monolayer on another. The barrier for an electron is the second sheet's conduction edge less the first's, and for a hole the first's valence edge less the second's. Where a sheet's two faces are of different elements, the one named last faces the other sheet. A polar sheet's free structure may be given either way up. No sheet's stability was tested. Structures are Cartesian, in Å.", "method": "The programs are VASP 6.6.1 (our patched build r9) and our DFT code, both without spin polarisation. Each free sheet is relaxed in r²SCAN+rVV10 in VASP, within its structure type, after a rough relaxation in PBEsol. Its band edges against the vacuum are from HSE06 in VASP, plus a shift by spin–orbit coupling. Its r²SCAN edges, which are given for comparison, are also VASP's, without the coupling. For antimonene, the spin–orbit shift is from r²SCAN in VASP. For SnSe₂, the spin–orbit shift is from r²SCAN in VASP. A slightly strained common cell gives the spacing, the binding and the dipole that joining makes, which is added to the offsets. The stack is relaxed in r²SCAN+rVV10 in VASP, with no dipole correction, and then in our DFT code, with a dipole correction, to forces of 0.03 eV/Å. Its binding and dipole are from single points in r²SCAN+rVV10 in our DFT code, with a dipole correction and without spin–orbit coupling. The common cell stands for a twisted or incommensurate stack, on which the spacing and binding depend. The sheets' mixing of states and screening of each other are left out, as are excitons, and an alloy is one ordered cell. The check against measurements used only VASP, with spin–orbit shifts from r²SCAN, so the steps in our DFT code are untested against measurement.", "check_against_measurements": {"summary": "No barrier for electrons was scored against a measurement in this family. Five between dichalcogenides of Mo, W or Pt were missed by 0.07 eV on average (Baranowski 2017, Li 2021, Catanzaro 2023, Zhao 2024, Zhang 2025). The one that was found for another sheet, from MoS₂ into BN, is converted from two measurements for holes that disagree (Xing 2020, Huberich 2026), and the calculation is 1.3 eV under their mean. The barrier for holes failed its check, mostly through doubtful measurements that it missed by up to 2.8 eV, as from WSe₂ into SnS₂ (Zribi 2019). It was 0.4 to 0.5 eV too small into BN from three dichalcogenides (Ulstrup 2019, Sushko 2020, Magorrian 2022), and 0.4 too large from MoSe₂ into PbI₂ (Xiao 2020). From WS₂ into GaS it is 0.97 eV, against 0.58 for stoichiometric GaS and 0.92 for a sulphur-poor film (Lu 2021). The least change below is a guess from those misses. No binding energy was checked.", "properties": {"barrier for electrons": {"bar": "unchecked", "least_change_taken_as_resolved": "0.6 eV"}}, "failed": {"barrier for holes": "an error in a change of 1.12 eV, against a bar of 0.35 and 1.07 for predicting no change, mostly through three doubtful measurements among nine"}}, "caution": "Some of these results are doubtful; see the notes after them.", "first": {"name": "antimonene", "formula": "Sb", "structure_type": "a buckled honeycomb", "edges_against_the_facing_vacuum_eV": {"r2SCAN": {"valence": -5.048, "conduction": -3.543}, "HSE06": {"valence": -5.178, "conduction": -3.441}, "HSE06_with_spin_orbit_shift": {"valence": -4.907, "conduction": -3.442}}, "edges_in_this_cell's_zone": ["Γ", "0.59 Å⁻¹ from Γ"], "gap_eV": 1.466, "least_direct_gap_eV": 1.919, "vacuum_rise_from_far_to_facing_side_eV": -0.0, "before_relaxing": {"symbols": ["Sb", "Sb"], "cell": [[4.292, 0.0, 0.0], [-2.146, 3.716981, 0.0], [0.0, 0.0, 15.506512]], "positions": [[0.0, 0.0, 7.0], [0.0, 2.477987, 8.506512]]}, "relaxed": {"symbols": ["Sb", "Sb"], "cell": [[4.071427, 0.0, 0.0], [-2.035714, 3.525959, 0.0], [0.0, 0.0, 15.631252]], "positions": [[0.0, 0.0, 7.0], [0.0, 2.35064, 8.631252]]}}, "second": {"name": "SnSe2", "formula": "SnSe2", "structure_type": "octahedra, like CdI₂", "edges_against_the_facing_vacuum_eV": {"r2SCAN": {"valence": -6.34, "conduction": -5.214}, "HSE06": {"valence": -6.574, "conduction": -5.08}, "HSE06_with_spin_orbit_shift": {"valence": -6.52, "conduction": -5.068}}, "edges_in_this_cell's_zone": ["Γ", "M"], "gap_eV": 1.452, "least_direct_gap_eV": 1.83, "vacuum_rise_from_far_to_facing_side_eV": -0.0, "before_relaxing": {"symbols": ["Se", "Sn", "Se"], "cell": [[3.7037, 0.0, 0.0], [-1.85185, 3.207498, 0.0], [0.0, 0.0, 16.922763]], "positions": [[-0.0, 2.138332, 7.0], [0.0, 0.0, 8.461381], [1.85185, 1.069166, 9.922763]]}, "relaxed": {"symbols": ["Se", "Sn", "Se"], "cell": [[3.819432, 0.0, 0.0], [-1.909716, 3.307725, 0.0], [0.0, 0.0, 17.158352]], "positions": [[-0.0, 2.20515, 7.0], [-0.0, 0.0, 8.579176], [1.909716, 1.102575, 10.158352]]}}, "alignment": "type II or III, which this method doesn't settle. In the free sheets the conduction edge of SnSe₂ is 0.16 eV below the valence edge of antimonene, and with the dipole it is 0.35 eV above", "barriers_from_first_into_second_eV": {"electron": -1.117, "hole": 1.103}, "stack": {"principal_strains": [[-0.0117, -0.0117], [0.0122, 0.0122]], "spacing_A": 3.514, "rigid_binding_meV_per_A2": 13.19, "rise_of_second_sheet_by_the_dipole_eV": 0.509, "before_relaxing": {"symbols": ["Sb", "Sb", "Sb", "Sb", "Sb", "Sb", "Sb", "Sb", "Sb", "Sb", "Sb", "Sb", "Sb", "Sb", "Sb", "Sb", "Sb", "Sb", "Sb", "Sb", "Sb", "Sb", "Sb", "Sb", "Se", "Sn", "Se", "Se", "Sn", "Se", "Se", "Sn", "Se", "Se", "Sn", "Se", "Se", "Sn", "Se", "Se", "Sn", "Se", "Se", "Sn", "Se", "Se", "Sn", "Se", "Se", "Sn", "Se", "Se", "Sn", "Se", "Se", "Sn", "Se", "Se", "Sn", "Se", "Se", "Sn", "Se"], "cell": [[13.938489, 0.0, 0.0], [-6.969244, 12.071086, 0.0], [0.0, 0.0, 22.650604]], "positions": [[-3.484622, 10.059239, 7.0], [-1.16154, 10.059238, 8.631252], [-3.484622, 6.035543, 7.0], [-1.16154, 6.035543, 8.631252], [0.0, 8.047391, 7.0], [2.323083, 8.047391, 8.631252], [3.484623, 10.059239, 7.0], [5.807705, 10.059238, 8.631252], [0.0, 4.023695, 7.0], [2.323082, 4.023695, 8.631252], [3.484623, 6.035543, 7.0], [5.807705, 6.035543, 8.631252], [6.969245, 8.047391, 7.0], [-4.646162, 8.047391, 8.631252], [0.0, 0.0, 7.0], [2.323082, -0.0, 8.631252], [3.484622, 2.011848, 7.0], [5.807705, 2.011847, 8.631252], [6.969245, 4.023695, 7.0], [9.292327, 4.023695, 8.631252], [6.969245, -0.0, 7.0], [9.292327, -0.0, 8.631252], [10.453867, 2.011848, 7.0], [-1.16154, 2.011847, 8.631252], [9.959723, 1.40806, 15.650604], [11.568011, 2.955635, 14.071428], [9.423628, 3.574665, 12.492252], [7.279245, 4.193695, 15.650604], [8.887532, 5.741271, 14.071428], [6.743149, 6.360301, 12.492252], [6.207053, 0.479515, 15.650604], [7.815341, 2.02709, 14.071428], [5.670958, 2.64612, 12.492252], [4.598766, 6.979331, 15.650604], [6.207054, 8.526906, 14.071428], [4.062671, 9.145936, 12.492252], [3.526575, 3.26515, 15.650604], [5.134862, 4.812725, 14.071428], [2.990479, 5.431756, 12.492252], [-4.514861, 11.622056, 15.650604], [4.06267, 1.098545, 14.071428], [1.918287, 1.717575, 12.492252], [1.918288, 9.764966, 15.650604], [3.526575, 11.312541, 14.071428], [1.382192, 11.931571, 12.492252], [0.846096, 6.050786, 15.650604], [2.454383, 7.598361, 14.071428], [0.31, 8.217391, 12.492252], [-0.226096, 2.336605, 15.650604], [1.382192, 3.88418, 14.071428], [-0.762191, 4.50321, 12.492252], [5.670958, 10.693511, 15.650604], [0.31, 0.17, 14.071428], [12.104106, 0.78903, 12.492252], [-1.834383, 8.836421, 15.650604], [-0.226095, 10.383996, 14.071428], [-2.370478, 11.003026, 12.492252], [11.031915, 5.122241, 15.650604], [-1.298287, 6.669816, 14.071428], [-3.44267, 7.288846, 12.492252], [8.351437, 7.907876, 15.650604], [-3.978765, 9.455451, 14.071428], [7.815341, 10.074481, 12.492252]]}, "relaxed": {"symbols": ["Sb", "Sb", "Sb", "Sb", "Sb", "Sb", "Sb", "Sb", "Sb", "Sb", "Sb", "Sb", "Sb", "Sb", "Sb", "Sb", "Sb", "Sb", "Sb", "Sb", "Sb", "Sb", "Sb", "Sb", "Se", "Sn", "Se", "Se", "Sn", "Se", "Se", "Sn", "Se", "Se", "Sn", "Se", "Se", "Sn", "Se", "Se", "Sn", "Se", "Se", "Sn", "Se", "Se", "Sn", "Se", "Se", "Sn", "Se", "Se", "Sn", "Se", "Se", "Sn", "Se", "Se", "Sn", "Se", "Se", "Sn", "Se"], "cell": [[13.938489, 0.0, 0.0], [-6.969244, 12.071086, 0.0], [0.0, 0.0, 22.42208]], "positions": [[-3.526163, 10.059701, 7.201211], [-1.115389, 10.081408, 8.758509], [-3.504853, 6.111674, 7.028285], [-1.213614, 6.058031, 8.754751], [-0.012037, 8.04581, 7.11465], [2.308109, 8.019415, 8.794754], [3.492415, 10.007947, 7.128402], [5.760885, 10.038288, 8.875015], [-0.042313, 4.048103, 7.111791], [2.28982, 4.004935, 8.770748], [3.390456, 6.018196, 7.084376], [5.777306, 5.948384, 8.654174], [6.906368, 8.0859, 7.145721], [-4.690076, 8.006802, 8.791664], [-0.020312, -0.011875, 7.255721], [2.33831, -0.003418, 8.884867], [3.375662, 1.965174, 7.105716], [5.84095, 2.012293, 8.561645], [6.895038, 4.037602, 6.859908], [9.227814, 4.015914, 8.521522], [6.94234, -0.062585, 6.963168], [9.276688, 0.043072, 8.622748], [10.481749, 2.003322, 6.94543], [-1.243349, 2.072249, 8.765298], [9.986327, 1.394636, 15.395683], [11.589489, 2.945668, 13.826396], [9.443784, 3.556703, 12.281042], [7.300227, 4.20748, 15.404345], [8.919907, 5.742672, 13.843427], [6.800429, 6.366638, 12.258154], [6.207935, 0.476412, 15.391827], [7.829563, 2.028943, 13.861478], [5.691171, 2.673836, 12.277149], [4.621266, 6.996673, 15.36732], [6.234557, 8.531567, 13.804131], [4.078532, 9.149047, 12.229319], [3.529373, 3.277397, 15.378089], [5.158573, 4.827392, 13.833683], [3.030379, 5.450143, 12.231815], [-4.508634, 11.627516, 15.365914], [4.074223, 1.111664, 13.826937], [1.930808, 1.737258, 12.231511], [1.931659, 9.753669, 15.365535], [3.538827, 11.305812, 13.824454], [1.372147, 11.939721, 12.266113], [0.867038, 6.055145, 15.350112], [2.473478, 7.604305, 13.786409], [0.316701, 8.223347, 12.218707], [-0.205463, 2.326365, 15.366312], [1.40164, 3.888485, 13.797623], [-0.742014, 4.479595, 12.231238], [5.701356, 10.685255, 15.365841], [0.327034, 0.168976, 13.800311], [12.102315, 0.760014, 12.243086], [-1.817362, 8.842812, 15.360789], [-0.218336, 10.387218, 13.809464], [-2.368841, 11.031625, 12.237901], [-2.867984, 5.123475, 15.380915], [-1.27419, 6.667293, 13.794617], [-3.404649, 7.274912, 12.242063], [8.382508, 7.928429, 15.37394], [-3.957108, 9.461329, 13.803033], [7.84716, 10.075732, 12.218837]]}}, "notes_on_the_results": {"warnings": ["Whatever its alignment is said to be, the junction has next to no gap, by HSE06's or r²SCAN's edges or at the k-points of the strained stack. Electrons can then cross between the sheets, which the stack's coarse k-mesh counts badly, so the dipole, the barriers and the type of alignment are unreliable.", "SnSe₂ isn't polar when free, but distorts in the stack. By our DFT code's single point on that sheet alone, the vacuum level then falls by 0.03 eV across it (2% of the smaller gap), from the first sheet's side to the second's. The dipole and the barriers leave that step out.", "In this cell antimonene ripples by 0.4 Å from crest to trough, in r²SCAN+rVV10. The spacing is between the faces' mean heights, and the binding is against the sheets held in that shape. The cell compresses that sheet, which probably enlarges the ripple."]}, "run_times": ["relaxation in r²SCAN+rVV10, in our DFT code (63 atoms): 141 s on 16 vCPUs (AMD EPYC).", "single point in r²SCAN+rVV10, in our DFT code, 2 runs (39 to 63 atoms): 33 to 48 s each on 16 vCPUs (AMD EPYC, Intel Xeon).", "single point in r²SCAN+rVV10, in our DFT code (24 atoms): 17 s on 8 vCPUs (AMD EPYC)."]}